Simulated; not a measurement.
{"formula": "PdAgAu4", "space_group": "P-1", "property": "plasma frequency and Fermi velocity", "method": {"name": "r²SCAN", "program": "The DFT code and BoltzTraP2 26.3.1", "known_error": "In our tests on 28 metals, its plasma frequencies missed the measured ones by 13% in the median and were mostly too high, most of all in the magnets Fe and FeSn, at 1.7 and 2.6 times the measured."}, "notes": ["BoltzTraP2 interpolated the bands from 3888 irreducible k-points. The sums over the Fermi surface are at 300 K, without spin–orbit coupling. The plasma frequency is Drude's, unscreened. All electrons are taken to have one mean free path λ, which isn't calculated. Correlations that make electrons heavier are left out."], "values": {"plasma_frequency_eV": 6.76, "rms_fermi_velocity_1e5_m_per_s": 10.1, "resistivity_times_mean_free_path_1e-16_ohm_m2": 11.2, "lowest_plasma_frequency_eV": 6.66, "highest_plasma_frequency_eV": 6.83, "resistivity_times_mean_free_path_along_best_axis_1e-16_ohm_m2": 10.9, "resistivity_times_mean_free_path_along_worst_axis_1e-16_ohm_m2": 11.6}, "structure": {"cell": {"a": 4.954, "b": 5.632, "c": 8.595, "alpha": 104.9, "beta": 90.21, "gamma": 116.98}, "sites": [["Pd", "2i", 0.0393, 0.249, 0.4557], ["Ag", "2i", 0.4536, 0.7487, 0.0434], ["Au", "2i", 0.0394, 0.2465, 0.7858], ["Au", "2i", 0.0437, 0.2475, 0.1252], ["Au", "2i", 0.4525, 0.7436, 0.7062], ["Au", "2i", 0.4611, 0.751, 0.3796]], "relaxed_in": "r²SCAN", "starting_structure": "a calculated one from the Alexandria database"}, "ground_state": {"method": "r²SCAN", "program": "dft", "energy_above_hull_meV_per_atom": 17, "magnetic_order": "none"}, "notes_on_the_results": {"notes": ["The plasma frequency is 6.83 eV at 8° from [11−1], 6.77 at 10° from a and 6.66 at 27° from [111], with a root mean square of 6.76. On their own k-mesh, these sums have 0.29 states per eV and atom at the Fermi level.", "The resistivity times λ is 10.9 × 10⁻¹⁶ Ω m² at 23° from [01−1], 11.2 at 19° from a and 11.6 at 10° from [111], with a harmonic mean of 11.2."]}, "run_times": {"this_property": ["r²SCAN single point with band energies, 12 runs (12 atoms, 224 k-points): from 24 s (bands at 194 k-points) to 45 s (bands at 778 k-points) on 16 vCPUs, summing to 7.0 min.", "BoltzTraP2, band interpolation and Boltzmann transport, 3 runs (12 atoms): from 13 s (7 bands, 194 irreducible k-points) to 22 s (7 bands, 1,442 irreducible k-points) on 4 vCPUs (AMD EPYC), summing to 52 s.", "BoltzTraP2, band interpolation and Boltzmann transport (12 atoms, 6 bands, 3,888 irreducible k-points): 40 s on 32 vCPUs (Intel Xeon).", "Together these used 2.3 vCPU-hours."]}}